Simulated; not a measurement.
{"formula": "LaNi2Zn", "space_group": "Pmmn", "property": "Bader charges", "method": {"name": "r²SCAN, with Bader's analysis of the density", "program": "our DFT code", "known_error": "In our tests on over 100 crystals, our DFT code's and VASP's mean charges of an element differed by 0.01 e in the median, and by about 0.3 e at most, in perchlorates, where our DFT code's match a calculation with all the electrons."}, "notes": ["A Bader charge is not an oxidation state: in a salt it's usually smaller, and in an alloy it also counts how the atoms share the space.", "Our own script averages the atoms' charges, and gives any maximum of the density on a bond between two like atoms of a non-metal or metalloid to those atoms.", "Electrons between the atoms, as in an electride, count as an atom's unless the density has a maximum there."], "values": {"mean_charges_e": {"La": 1.37, "Ni": -0.61, "Zn": -0.15}, "mean_basin_volumes_Å3": {"La": 23.1, "Ni": 16.3, "Zn": 16.1}}, "structure": {"origin_choice": 2, "cell": {"a": 4.176, "b": 6.556, "c": 5.255}, "sites": [["La", "2a", 0.25, 0.25, 0.1408], ["Ni", "4e", 0.25, 0.0598, 0.6179], ["Zn", "2b", 0.25, 0.75, 0.3578]], "relaxed_in": "r²SCAN", "starting_structure": "a calculated one from the Alexandria database"}, "ground_state": {"method": "r²SCAN", "program": "our DFT code", "energy_above_hull_meV_per_atom": 21, "magnetic_order": "none"}, "notes_on_the_results": {"notes": ["The remaining notes are on the crystal's structure and ground state.", "The crystal lies 21 meV per atom above another structure of this formula, one from OQMD in space group R-3m."]}, "run_times": {"this_property": ["Our DFT code, r²SCAN single point with Bader charges (8 atoms, 630 k-points): 51 s on 4 vCPUs (AMD EPYC)."]}}